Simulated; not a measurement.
{"formula": "Sr4IrBi", "space_group": "C2/c", "property": "magnetic ground state among collinear orders", "method": {"name": "r²SCAN", "program": "dft", "known_error": "On metals with no moment on V to Ni or in an f shell in our tests, it told rightly whether a magnet has a net moment or is an antiferromagnet in 4 of 7, gave moments to 7 of 18 that have no magnetic order, and made weak magnets' moments several times too large. Its competing phases and elements may have used any of our builds. Put on one zero, their energies agreed within 0.13 meV per atom in nine of ten, but about one magnetic run in fifty ended in another state."}, "notes": ["The moments are spins alone, and a site's is that within a sphere whose radius is about 0.4 of its atom's shortest bond.", "The values with spin–orbit coupling rest on a further run, with no atom moved and the spins started along c. All the others leave it out.", "r²SCAN can give a metal moments that are too large, or that the real one lacks, and can choose the wrong order."], "caution": "Some of these results are doubtful; see the notes after them.", "values": {"magnetic_order": "ferromagnetic", "kind_of_order_is_decided_in_this_method": false, "net_moment_μB_per_formula_unit": 0.22, "magnetisation_T": 0.012, "site_moments_μB": {"Ir": 0.06}, "spin_polarisation_at_fermi_level_percent": -10, "with_spin_orbit": {"net_spin_moment_μB_per_formula_unit": 0.25}, "without_it_on_the_same_k_points": {"net_spin_moment_μB_per_formula_unit": 0.27}, "list_of_orders": [{"order": "parallel spins", "energy_meV_per_magnetic_atom": 0}, {"order": "no moments", "energy_meV_per_magnetic_atom": 29}]}, "structure": {"cell": {"a": 9.955, "b": 14.72, "c": 6.863, "beta": 119.2}, "sites": [["Sr", "8f", 0.1133, 0.167, 0.0777], ["Sr", "8f", 0.2225, 0.4391, 0.3101], ["Ir", "4e", 0, 0.9996, 0.25], ["Bi", "4e", 0, 0.6335, 0.25]], "relaxed_in": "r²SCAN", "starting_structure": "a calculated one from the Alexandria database"}, "ground_state": {"method": "r²SCAN", "program": "dft", "energy_above_hull_meV_per_atom": 82}, "notes_on_the_results": {"notes": ["By their coarse meshes of k-points, the list's energies can be several meV off.", "The polarisation is averaged over about 0.1 eV, and is negative since it favours the minority spin.", "The magnetic order is undecided, since no order with opposed spins was tried. The values are for parallel spins.", "This is the lowest state found from two collinear starts. The list's distances and energies, per Ir, are from rougher runs with fewer k-points, on the structure relaxed from parallel spins. With the two compared states relaxed and with the full k-points, the best other state lies 25 meV per Ir higher. Most of the moment lies outside the spheres of the atoms that count as magnetic, so these energies aren't couplings between those atoms' spins."]}}